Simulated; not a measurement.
{"property": "XPS core-level shifts at a defect", "host": "rutile SnO₂", "formula": "SnO2", "space_group": "P4_2/mnm", "defect": "Y on a site of Sn", "symbol": "Y_Sn(-1)", "charge": -1, "series": ["Core-level shifts of the host's atoms around a guest on a site of Sn in rutile SnO₂"], "method": "Every value is calculated by DFT, and not measured, in the plane-wave PAW program VASP 6.6.1. The cell has 120 sites, on a lattice from r²SCAN in our DFT code, with one mean-value k-point, a cutoff of 410 eV and the PAW files O, Sn_d and Y_sv. The start is the lowest state of this charge in an earlier search of many sites, shapes and spins, in r²SCAN and HSE06. Its relaxation is in the meta-GGA r²SCAN, as a closed shell. That state's bonds, charges and core levels are used to choose at most three atoms, within 5.5 Å of the defect. On that structure, r²SCAN, the screened hybrid HSE06 and the GGA PBEsol give each one's binding energy as the difference of two total energies (ΔSCF), without and with a whole core hole. Its electron leaves the cell, the valence electrons relax, and the atoms and the other core electrons are held. The hole has no spin, and there is no spin–orbit coupling. Such an energy holds a constant of the PAW file, so only its shift is given, from a reference in the same supercell. Our own code aligns each cell with the perfect one by its far atoms' core levels, and takes out the potential of a charged defect's images, as Kumagai and Oba's point charges (Phys. Rev. B 89, 195205) in the crystal's calculated static permittivity. Bader charges are from critic2, with the smooth valence density summed in the whole density's basins, so they can differ from all-electron ones. The warm-ups start from neutral atoms' density, which in a charged cell draws a harmless warning from VASP's mixer (BRMIX).", "definitions": "A positive shift is to a higher binding energy. It's that between two peaks of one sample, with one Fermi level, in the limit of few defects. A defect that moves the Fermi level also moves all the peaks together, which isn't counted. A charged defect's own potential is counted, with no screening by free carriers or by a nearby defect of the other sign. The initial-state part is from the Kohn–Sham core level in the ground state, and the screening part is the rest, which is negative where the electrons screen the hole better than at the reference. The final state is the one that an SCF with a closed shell reached, and there are no satellites, widths or intensities. Few atoms lie beside a dilute defect, so a shift doesn't show that its peak could be seen. A small v is a vacancy.", "lab_check": "This method missed its lab check, whose mark was a mean miss of 25%. On 36 shifts of a host's atom with one or two known bonds changed, r²SCAN's mean miss was 0.63 eV, or 56% of the measured shifts' mean size (59% in HSE06 and 52% in PBEsol). Of the 34 that were measured at 0.3 eV or more, it gave 33 the right sign and 1 almost no shift, but it gave the smaller shift of Si–H in silicon the wrong sign. All are lines of O, C, Si, Ge or As, so no metal's line was checked, and none was measured at a lone defect in a bulk crystal. They are of the same bond at a surface, at an interface or in a film, where its strain, screening and charge differ. Our shift was too large in 13 of the 14 where our defect was charged (mostly O–H), and too small in 15 of the 22 where it was neutral. On 6 shifts between two forms of a guest, mostly in heavily doped or implanted samples, r²SCAN's mean miss was 2.55 eV (89%), with every sign right. Most of that miss is from two shifts in SiO₂ between forms of opposite charge, which it made about 2.5 times too large.", "known_error": "In our tests in r²SCAN, a cell about twice as large moved 35 shifts at 16 charged defects by a mean 0.02 eV (1.5% of their mean size) and at most 0.08, and 12 shifts at 6 neutral ones by a mean 0.04 eV (6%) and at most 0.15, at a deep defect in silicon. A cutoff of 600 eV with harder PAW files for the light elements moved 20 shifts by a mean 0.01 eV (0.7%). Like atoms' core levels in the perfect cells differ by up to 0.04 eV, and mostly by under 0.01, so a shift of under 0.1 eV means little. Searching 47 defects again, with three times the random moves, found a state that was over 0.1 eV lower at 5 of their 154 stable charges (3%), all in oxides.", "notes": ["Y's own line isn't given, as this defect is the reference for Y's other forms in this crystal."], "lines": [{"line": "O 1s", "atom": "O4", "which": "the O whose bonds the defect changes most, or one of several such, which is on or near a site of its own, 2.2 Å from the nearest part of the defect", "neighbours_in_r²SCAN": "2 Sn at 2.00 to 2.02 Å and 1 Y at 2.21 Å", "Bader_charge_in_r²SCAN_e": -1.33, "against": "the line of O in the perfect crystal", "shift_eV": {"r²SCAN": -0.92, "HSE06": -0.93, "PBEsol": -0.86}, "agreement_between_methods": "The three methods agree on the sign. They span 0.07 eV, or 8% of their mean size.", "parts_in_r²SCAN_eV": {"initial_state": -1.07, "screening": 0.15}, "alignment_and_images_included_in_r²SCAN_eV": -0.37, "reference_sites_in_r²SCAN": [{"neighbours": "3 Sn at 2.06 to 2.07 Å", "Bader_charge_e": -1.29}]}, {"line": "Sn 3d", "atom": "Sn8", "which": "of the Sn at and around the defect, the one with the largest initial-state shift, which is on or near a site of its own, 3.2 Å from the nearest part of the defect", "neighbours_in_r²SCAN": "6 O at 2.02 to 2.08 Å", "Bader_charge_in_r²SCAN_e": 2.58, "against": "the line of Sn in the perfect crystal", "shift_eV": {"r²SCAN": -0.55, "HSE06": -0.55, "PBEsol": -0.51}, "agreement_between_methods": "The three methods agree on the sign. They span 0.04 eV, or 7% of their mean size.", "parts_in_r²SCAN_eV": {"initial_state": -0.56, "screening": 0.01}, "alignment_and_images_included_in_r²SCAN_eV": -0.36, "reference_sites_in_r²SCAN": [{"neighbours": "6 O at 2.06 to 2.07 Å", "Bader_charge_e": 2.58}]}], "structure_in_r²SCAN": {"shape": "One Y lies on a 6-fold site of Sn, with 6 O at 2.18 to 2.21 Å.", "largest_force_eV_per_Å": 0.02, "triplet_above_the_closed_shell_at_this_structure_and_k_point_eV": 2.69, "nearest_and_most_shifted_atoms": {"columns": "atom, x, y and z (Å from the defect's middle), Bader charge (e), and initial-state shift (eV; O 1s and Sn 3d) from its own site in the perfect crystal, or for one of the defect's own atoms from its reference", "rows": ["Y1 0.000 0.000 0.000 +2.26 –", "O2 1.547 1.540 0.000 -1.31 -0.94", "O3 -1.546 -1.541 0.000 -1.31 -0.94", "O4 -0.965 0.965 1.741 -1.33 -1.07", "O5 -0.965 0.965 -1.741 -1.33 -1.06", "O6 0.966 -0.966 -1.740 -1.33 -1.06", "O7 0.966 -0.966 1.741 -1.33 -1.06", "Sn8 0.001 -0.001 -3.227 +2.58 -0.56", "Sn9 0.001 -0.001 3.227 +2.58 -0.56", "O10 -1.441 3.282 0.000 -1.30 -0.29", "O11 1.443 -3.283 0.000 -1.30 -0.29", "O12 -3.286 1.439 0.000 -1.30 -0.27", "O13 3.287 -1.440 0.000 -1.30 -0.27", "Sn14 -2.381 2.375 1.617 +2.57 -0.38", "Sn15 -2.381 2.375 -1.617 +2.57 -0.38", "Sn16 2.382 -2.376 1.617 +2.57 -0.38"]}, "primitive_cell_Å": ["0.0000 0.0000 3.2007", "4.7596 0.0000 0.0000", "0.0000 4.7596 0.0000"], "supercell_matrix": [[-2, 2, -1], [2, -1, -2], [-2, -2, 1]], "nearest_image_Å": 12.4}, "run_times": ["r²SCAN relaxation in VASP, with core levels and a triplet's single point (120 atoms): 562 s on 16 vCPUs (AMD EPYC).", "r²SCAN relaxation of the perfect cell in VASP, with core levels (120 atoms): 275 s on 16 vCPUs (AMD EPYC).", "r²SCAN single point in VASP, and its Bader charges in critic2, 2 runs (120 atoms): 169 to 225 s each on 16 vCPUs (AMD EPYC).", "r²SCAN single points without a core hole and with each, in VASP, from a semilocal warm-up, 3 runs (120 atoms): 376 to 914 s each on 16 vCPUs (AMD EPYC).", "HSE06 single point without a core hole, in VASP, from a semilocal warm-up, 2 runs (120 atoms): 693 to 1,186 s each on 16 vCPUs (AMD EPYC).", "HSE06 single point with a core hole, in VASP, from a semilocal warm-up, 4 runs (120 atoms): 798 to 1,626 s each on 16 vCPUs (AMD EPYC).", "PBEsol single points without a core hole and with each, in VASP, from a semilocal warm-up, 3 runs (120 atoms): 220 to 470 s each on 16 vCPUs (AMD EPYC).", "PBEsol single point without a core hole, in VASP, from a semilocal warm-up (120 atoms): 95 s on 16 vCPUs (Intel Xeon)."]}